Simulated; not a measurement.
{"formula": "TbNi2B2C", "space_group": "I4/mmm", "property": "surface energy and work function", "of": {"face": "(1 0 1)", "terminations": ["Tb, with Ni at 0.84 Å beneath it as cut", "Ni, with B at 0.35 Å beneath it as cut"]}, "method": {"name": "r²SCAN on a slab", "program": "our DFT code", "known_error": "In our r²SCAN tests, work functions were 0.2 eV too low on average and up to 0.7 (37 faces of 16 crystals), and five elements' mean surface energies within 21% of measurement; compounds' are untested."}, "notes": ["The slab has no spin, so any moment that Ni would take up at the face is left out.", "The surface stress is rough: in our test on one face of a metal, it went from 0.8 to 1.9 N/m with the mesh and the thickness.", "The slab's two sides differ, so its energy and stress are their means, and any pair of numbers is in the order of the terminations.", "The slab is bare and stoichiometric. A learned potential (PET-OMat) chose its cut and starting positions, from which r²SCAN relaxed it, with its middle held. A reconstruction may have been missed, and no other thickness was tried.", "The remaining notes are on the crystal's structure and ground state.", "Tb is calculated as trivalent, with its 4f electrons held in the core, so their moment and levels are left out. Its PAW file is pslibrary's, regenerated with an added f projector that was set by agreement with VASP."], "structure": {"cell": {"a": 3.54, "c": 10.314}, "sites": [["Tb", "2a", 0, 0, 0], ["Ni", "4d", 0, 0.5, 0.25], ["B", "4e", 0, 0, 0.3554], ["C", "2b", 0, 0, 0.5]], "relaxed_in": "r²SCAN", "starting_structure": "a measured one from the Crystallography Open Database", "slab": {"atoms": 30, "thickness_A": 16.7, "surface_cell": {"a": 3.54, "b": 5.73, "gamma": 108.0}}}, "values": {"mean_surface_energy_J_per_m2": 2.35, "work_function_eV": [2.47, 4.86], "mean_tensile_surface_stress_averaged_over_directions_N_per_m": 0.9, "outer_atoms_move_out_from_slab_middle_A": [{"Tb": -0.17}, {"Ni": -0.27}]}, "ground_state": {"method": "r²SCAN", "program": "our DFT code", "energy_above_hull_meV_per_atom": 0, "magnetic_order_without_4f_moments": "none"}, "notes_on_the_results": {"notes": ["The cut breaks 20.7 Tb–Ni (3.13 Å), 10.4 Ni–B (2.08 Å), 10.4 Ni–Ni (2.50 Å), 10.4 Tb–C (2.50 Å) and 5.2 Tb–Tb (3.54 Å) bonds per nm², besides 20.7 Tb–B (2.91 Å) contacts, for the two new faces together.", "Another cut of this face gives 2.14 J/m²."]}, "run_times": {"this_property": ["The learned potential PET-OMat, first guess at the structure, which DFT may not use (6 atoms): 8 s on 4 vCPUs (AMD EPYC).", "The learned potential PET-OMat, screening and relaxations of candidate slabs, 3 runs (at most 112 atoms): from 37 s (1 face) to 3.8 min (12 faces) on 16 vCPUs (AMD EPYC), summing to 5.3 min.", "Our DFT code, r²SCAN relaxation in a fixed cell, 4 runs (cell with vacuum): from 23 s (30 atoms, 56 k-points, 5 steps) to 2.4 min (30 atoms, 121 k-points, 6 steps) on 16 vCPUs, summing to 5.5 min.", "Our DFT code, r²SCAN single point, 5 runs: from 20 s (18 atoms, 256 k-points, cell with vacuum) to 3.5 min (60 atoms, 80 k-points, cell with vacuum) on 16 vCPUs (Intel Xeon), summing to 8.8 min.", "Our DFT code, r²SCAN single point, 3 runs (6 atoms): from 65 s (3,328 k-points) to 2.2 min (3,190 k-points) on 4 vCPUs (Intel Xeon), summing to 4.9 min.", "Together these used 5.6 vCPU-hours.", "These runs were for 4 cuts of its faces together."]}}